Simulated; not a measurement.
{"formula": "La5Ni2Au2", "space_group": "Cmce", "property": "orbital make-up of the electronic states", "method": {"name": "r²SCAN, with Löwdin's projections of the states", "program": "our DFT code", "known_error": "In our tests on 61 crystals, our DFT code and VASP agreed within 0.05 eV on a centre and 1 point on a share nine times in ten, but another choice of orbitals often changes a share by 10 to 60% of itself, and typically moves a centre by 0.1 eV, or by 0.3 for an early metal's d and 0.7 for a metal's p."}, "notes": ["Our DFT code projects the states on free atoms' orbitals, made orthogonal by Löwdin's method, and our own script averages over energy, so counts and shares are approximate.", "A shell's centre is the mean energy of the middle 80% of its filled states, over all its element's atoms, and its marks are the means around their 10% and 90% points. Its count includes its share of the bonds, so a formally empty shell has one too.", "Energies are from the Fermi level, and states are counted down to −12 eV, or −17 for La 5d. A shell may have gaps between its marks, so its centre is a mean and needn't be a level. Weight in a distant band can pull a mark far out, and the centre too.", "Densities of states are of both spins, and are converged to about 5%, except beside narrow peaks and in dips. Those at the Fermi level are averaged over about 0.1 eV, so beside a steep edge they take in its tail.", "The rest of the states lies in shells that aren't named, such as most elements' outer s, or in no orbital, as between the atoms. Most metals' empty p shells aren't projected on, so their neighbours' counts and shares take in part of that weight.", "The d shell of La is wide enough to take in part of the neighbours' states, so its weight in the filled states and at the Fermi level can be too high.", "The f shell of La is empty in the free atom, so its count is mixed in from other states, and its weight in the filled states and at the Fermi level depends much on the projection.", "These states are calculated without spin–orbit coupling, which would split Au 5d."], "structure": {"cell": {"a": 15.415, "b": 7.179, "c": 8.694}, "sites": [["La", "4a", 0, 0, 0], ["La", "16g", 0.1292, 0.144, 0.3261], ["Ni", "8f", 0, 0.1321, 0.6028], ["Au", "8d", 0.2035, 0, 0]], "relaxed_in": "r²SCAN", "starting_structure": "a calculated one from the Alexandria database"}, "values": {"filled_shells": {"La 5d": {"electrons_per_atom": 2.3, "centre_eV": -1.8, "lower_mark_eV": -4.6, "upper_mark_eV": -0.2}, "La 4f": {"electrons_per_atom": 0.2, "centre_eV": -1.64, "lower_mark_eV": -4.6, "upper_mark_eV": -0.2}, "Ni 3d": {"electrons_per_atom": 8.8, "centre_eV": -1.96, "lower_mark_eV": -2.4, "upper_mark_eV": -1.3}, "Au 5d": {"electrons_per_atom": 9.5, "centre_eV": -4.96, "lower_mark_eV": -5.2, "upper_mark_eV": -4.6}}, "states_at_the_fermi_level_per_eV_per_atom": 1.0, "mean_states_per_eV_per_atom_in_ranges_from_the_fermi_level": {"−1.5 to 0 eV": 0.78, "−0.3 to 0 eV": 0.93, "0 to 0.3 eV": 0.95, "0 to 1.5 eV": 1.19}, "shares_at_the_fermi_level_percent": {"La 5d": 66, "La 4f": 7, "Ni 3d": 6, "Au 5d": 2, "the rest": 18}, "states_at_the_fermi_level_per_eV_per_atom_of_its_element": {"La 5d": 1.19, "La 4f": 0.12, "Ni 3d": 0.29, "Au 5d": 0.096}}, "ground_state": {"method": "r²SCAN", "program": "our DFT code", "energy_above_hull_meV_per_atom": 57, "magnetic_order": "none"}, "notes_on_the_results": {"notes": ["Within 1.5 eV of the Fermi level the density of states, per eV and atom and averaged over about 0.1 eV, is highest (1.73) at the lower end of that range. Within 1.5 eV of the Fermi level it is lowest (0.33) at −1.30 eV."]}, "run_times": {"this_property": ["Our DFT code, r²SCAN single point with density of states (18 atoms, 144 k-points, 800-point k-mesh for the density of states): 2.8 min on 16 vCPUs (Intel Xeon)."]}}